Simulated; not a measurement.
{"formula": "BaCu2Sn2", "space_group": "C2/m", "property": "electric field gradients and quadrupole couplings", "method": {"name": "r²SCAN", "program": "dft", "known_error": "In our tests on 74 crystals, 83 quadrupole couplings of various elements lay typically 10% from the measured ones, and within 25% four times in five, though small ones can be far off."}, "notes": ["The gradients are for atoms at rest. Vzz is the tensor's principal value of largest size. A coupling is the size of eQVzz/h, for the isotope's tabulated quadrupole moment Q (Stone, IAEA, INDC(NDS)-0833, 2021).", "Spin–orbit coupling is left out, which can move the gradients at and beside Sn. In our tests it moved some heavy elements' by next to nothing, and Bi's in Bi₂Se₃ by over half."], "caution": "Some of these results are doubtful; see the notes after them.", "structure": {"cell": {"a": 11.981, "b": 4.359, "c": 4.893, "beta": 106.76}, "sites": [["Ba", "2a", 0, 0, 0], ["Cu", "4i", 0.2586, 0, 0.867], ["Sn", "4i", 0.34, 0, 0.4226]], "relaxed_in": "r²SCAN", "starting_structure": "a calculated one, made by putting other elements into a structure from the Materials Project or the Crystallography Open Database and relaxing it with the learned potential PET-OMat"}, "values": {"sites": {"Ba": {"Vzz_1e21_V_per_m2": -6.71, "asymmetry": 0.43, "isotope": "137Ba", "quadrupole_coupling_size_MHz": 38.3, "highest_NQR_line_MHz": 19.7}, "Cu": {"Vzz_1e21_V_per_m2": 3.44, "asymmetry": 0.22, "Vzz_axis": "at 87° to its shortest bond (to Cu)", "isotope": "63Cu", "quadrupole_coupling_size_MHz": 18.3, "highest_NQR_line_MHz": 9.23}, "Sn": {"Vzz_1e21_V_per_m2": -21.9, "asymmetry": 0.71}}}, "ground_state": {"method": "r²SCAN", "program": "dft", "energy_above_hull_meV_per_atom": 34, "magnetic_order": "none"}, "notes_on_the_results": {"notes": ["By Löwdin's projections, Cu's d orbitals hold 9.75 electrons, and dxy + dx²−y² − (dxz + dyz)/2 − dz² is −0.03, with z along the axis of Vzz. These counts move charge from anions to cations, so they compare only between sites with like neighbours, and to about 0.03 electron. A positive imbalance makes Vzz more positive, but uneven p orbitals, which aren't counted, often outweigh it.", "At Ba and Sn, a coarser mesh of k-points may change the gradient by up to a quarter, or by 0.04 × 10²¹ V/m² where it is small.", "The remaining notes are on the crystal's structure and ground state.", "Learned potentials relaxed some other structures of this formula and put them higher, and DFT didn't calculate them, so one may still be lower."]}, "run_times": {"this_property": ["r²SCAN single point with electric field gradients, 2 runs (5 atoms): 16 s (3,360 k-points) and 30 s (1,625 k-points) on 16 vCPUs.", "r²SCAN single point (5 atoms, 800 k-points): 24 s on 4 vCPUs (AMD EPYC).", "Together these used 14 vCPU-minutes."]}}